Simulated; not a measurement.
{"formula": "RbCdAsF6", "space_group": "P312", "property": "band gap", "method": {"name": "HSE06, without phonons or spin–orbit coupling, but for the values that name the coupling", "program": "dft"}, "notes": ["HSE06's band edges were sought on its k-mesh, at points where the ground state's bands lie at or near their edges, and where its own levels pointed to a narrower gap. So a place that symmetry doesn't fix is usually taken from those bands, and is only rough.", "Coordinates of k are in the reciprocal axes of the conventional cell."], "values": {"band_gap_eV": 5.62, "gap_type": "indirect", "valence_top_at": "near k = (0.66, −0.33, 0.23)", "conduction_bottom_at": "near k = (0.36, 0, 0)", "least_direct_gap_eV": 5.67, "least_direct_gap_at": "M", "band_gap_with_spin_orbit_eV": 5.6}, "structure": {"cell": {"a": 5.819, "c": 5.86}, "sites": [["Rb", "1a", 0, 0, 0], ["Cd", "1d", "1/3", "2/3", 0.5], ["As", "1f", "2/3", "1/3", 0.5], ["F", "6l", 0.3898, 0.0225, 0.6942]], "relaxed_in": "r²SCAN", "starting_structure": "a calculated one from the Alexandria database"}, "ground_state": {"method": "r²SCAN", "program": "dft", "energy_above_hull_meV_per_atom": 153, "band_gap_eV": 4.61, "magnetic_order": "none"}, "notes_on_the_results": {"notes": ["The gap with spin–orbit coupling is HSE06's, less the 0.02 eV that the coupling takes from the gap in r²SCAN on this structure."], "on_the_method": {"known_error": "In our tests on ten ionic halides to which it gave 4 to 6 eV, HSE06 was 1.1 to 2.6 eV narrower than the measured band gap."}}, "run_times": {"this_property": ["HSE06 single point with band energies (9 atoms, 4×4×4 k-mesh, bands at 4 k-points): 33 s on 16 vCPUs (Intel Xeon).", "r²SCAN+SOC single point with band energies (9 atoms, 4×4×4 k-mesh, with a search for the band edges over many further k-points): 20 s on 16 vCPUs (Intel Xeon).", "Together these used 14 vCPU-minutes.", "Of these, the runs added for a study of the band edges with spin–orbit coupling (methods run: r²SCAN+SOC) used 5.3 vCPU-minutes.", "A calculation may also rest on runs that weren't added for it."]}}